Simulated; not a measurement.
{"formula": "CsCdPuSe3", "space_group": "Cmcm", "property": "relaxed structure and formation energy", "method": {"name": "r²SCAN+rVV10", "program": "dft", "known_error": "On compounds of Pa to Cm in our tests, with or without rVV10, it missed over 50 measured formation enthalpies by 0.07 to 0.08 eV per atom and 147 volumes by 2.2% on average."}, "notes": ["A learned potential took the relaxation's first steps, and DFT finished it. No distortion of lower symmetry was looked for, except any that an order of spins or orbitals brings, so the crystal may be unstable against one.", "The values with spin–orbit coupling rest on a further run, with no atom moved and the spins started along c. All the others leave it out. With Pa to Cm we haven't tested the coupling's effect on the formation energy against measurement, and it can differ much between functionals and between programs.", "The hull is built from a list of measured and predicted phases of these elements, in the same method. Most of those were relaxed by a learned potential and then loosely by DFT, which in a few left the potential's cell as it was.", "In our tests the cohesive energies of Th to Cm missed by up to 1 eV per atom.", "The density takes Pu's mass number as 244.", "A label such as Se1 counts that element's sites, in the structure's order.", "The formation energy is relative to bcc Cs, hcp Cd, distorted δ-Pu (not its usual form, antiferromagnetic in r²SCAN+rVV10, unlike the real metal) and trigonal Se.", "Our list of phases has no other structure of this formula, so none was compared.", "A partly filled 5f shell has several states in r²SCAN, and a calculation can end in one that is up to 0.1 eV per atom above the lowest, with another gap and another ranking of the magnetic orders.", "The moments on plutonium are the spins alone, without the orbital moment, which opposes the spin and is usually as large or larger. The real moments on plutonium, and their order, may be quite different, or they may vanish. With five 5f electrons plutonium's real moment is about 1 μB at most, and with six it is zero, so a larger spin here doesn't mean a larger real moment.", "Plutonium has no stable isotope, so this crystal is radioactive.", "r²SCAN+rVV10 can choose the wrong magnetic order, or give one to a crystal that really has none."], "caution": "Some of these results are doubtful; see the notes after them.", "values": {"formation_energy_eV_per_atom": -1.484, "energy_above_hull_meV_per_atom": 0, "cohesive_energy_eV_per_atom": 3.8, "band_gap_eV": 0.59, "gap_is_direct": false, "least_direct_gap_eV": 0.72, "density_g_per_cm3": 6.27, "volume_Å3_per_atom": 32.05, "magnetic_order": "ferromagnetic", "kind_of_order_is_decided_in_this_method": false, "net_moment_μB_per_formula_unit": 5.0, "formation_energy_with_spin_orbit_eV_per_atom": -1.467, "band_gap_with_spin_orbit_eV": 0.55, "dimensions_of_bonding": 3, "is_polar": false, "nearest_neighbours_Å": {"Cd–Se": 2.6, "Pu–Se": 2.95, "Cs–Se": 3.59}, "neighbours": {"Cs": "8 Se (2 at 3.59, 4 at 3.79 and 2 at 3.87 Å)", "Cd": "4 Se (2 at 2.60 and 2 at 2.70 Å) [CdSe₄ tetrahedron, angles 107 to 121°]", "Pu": "6 Se (4 at 2.95 and 2 at 2.98 Å) [PuSe₆ octahedron, angles 85 to 95°]", "Se1": "2 Cd at 2.70 Å (107° apart), 2 Pu at 2.98 Å and 2 Cs at 3.59 Å", "Se2": "1 Cd at 2.60 Å, 2 Pu at 2.95 Å and 3 Cs (2 at 3.79 and 1 at 3.87 Å)"}, "shortest_distances_of_other_pairs_Å": {"Cd–Pu": 3.62}, "lowest_mixture_of_other_formulas": [{"formula": "Cs2Cd3Se4", "space_group": "Ibam", "share_of_atoms": 0.5, "formation_energy_eV_per_atom": -1.053, "structure_is_by_analogy": true}, {"formula": "Pu2Se3", "space_group": "Pnma", "share_of_atoms": 0.278, "formation_energy_eV_per_atom": -1.929, "structure_is_from": "the Materials Project"}, {"formula": "CsPuSe2", "space_group": "P6_3/mmc", "share_of_atoms": 0.222, "formation_energy_eV_per_atom": -1.832, "structure_is_from": "Alexandria"}], "energy_above_that_mixture_meV_per_atom": -15}, "structure": {"cell": {"a": 4.336, "b": 15.725, "c": 11.283}, "sites": [["Cs", "4c", 0, 0.257, 0.25], ["Cd", "4c", 0, 0.5413, 0.25], ["Pu", "4a", 0, 0, 0], ["Se", "4c", 0, 0.9393, 0.25], ["Se", "8f", 0, 0.3778, 0.5489]], "relaxed_in": "r²SCAN+rVV10", "before_relaxation": {"source": "a calculated one from the Open Quantum Materials Database", "space_group": "Cmcm", "cell": {"a": 4.367, "b": 16.03, "c": 11.287}, "sites": [["Cs", "4c", 0, 0.2573, 0.25], ["Cd", "4c", 0, 0.5395, 0.25], ["Pu", "4a", 0, 0, 0], ["Se", "4c", 0, 0.9389, 0.25], ["Se", "8f", 0, 0.3807, 0.5467]]}}, "notes_on_the_results": {"notes": ["Through its 4 Se, Cd shares edges with 4 Pu, and corners with 2 Cd (Cd–Se–Cd 107°). Through its 6 Se, Pu shares edges with 4 Cd and 2 Pu, and corners with 2 Pu (Pu–Se–Pu 143°). That count leaves out Cs.", "The magnetic order is undecided, since the lowest states are too close to rank with confidence.", "The band gap is indirect, from Γ to the zone-boundary point k = (0.5, 0.5, 0). Both edges of the gap belong to the majority spin. The least direct gap within one spin lies at the zone-boundary point k = (0.5, 0.5, 0). r²SCAN puts the filled 5f levels of plutonium too high and the empty ones too low, so the real gap may be much wider than r²SCAN's. Here k is in the reciprocal axes of the conventional cell.", "Spin–orbit coupling changes the gap by at most a third, and on average narrows the direct gaps by under a third of the least one, so the bands are taken not to be inverted by it."]}, "run_times": {"relaxation_and_ground_state": ["The learned potential PET-OMat, first guess at the structure, which DFT may not use (12 atoms): 10 s on 4 vCPUs (AMD EPYC).", "r²SCAN+rVV10 single point (12 atoms, 24 k-points, spin-polarised): 2.5 min on 4 vCPUs (Intel Xeon).", "r²SCAN+rVV10 single point, 16 runs (spin-polarised): from 46 s (12 atoms, 81 k-points, light settings) to 7.7 min (24 atoms, 40 k-points, light settings) on 16 vCPUs (Intel Xeon), summing to 35 min.", "r²SCAN+rVV10 relaxation (12 atoms, 81 k-points, spin-polarised, 8 steps): 5.7 min on 16 vCPUs (Intel Xeon).", "r²SCAN+rVV10 single point with band energies, 3 runs (12 atoms, spin-polarised): from 63 s (48 k-points, bands at 18 k-points) to 1.7 min (120 k-points, bands at 83 k-points) on 16 vCPUs (Intel Xeon), summing to 4.3 min.", "r²SCAN+rVV10+SOC single point with band energies, 2 runs (12 atoms, 48 k-points): 5.2 min (bands at 18 k-points) and 12 min (with a search for the band edges over many further k-points) on 16 vCPUs (Intel Xeon).", "Together these used 17 vCPU-hours."]}}